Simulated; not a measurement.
{"material": "amorphous SiO₂/largely crystalline HfO₂ with an oxide layer of 75% Nb and 25% Al", "family": "dipole layers between amorphous silica and largely crystalline hafnia", "design": {"dopant": "Nb", "codopant": "Al", "share": 25}, "added_cations_1e14_per_cm2": {"Al": 1.81, "Nb": 5.44}, "method": "Learned potentials made this structure. NEP89 quenched the two films, and PET-MAD relaxed them, and then, with every mass set to 25 u, melted the middle of the stack at 5000 K, held it at 3200 K for 4.5 ps, cooled it to 1400 K in 9 ps and then to 100 K, and relaxed it. r²SCAN at 500 eV (PAW, Γ point, dipole correction) then relaxed it for up to 12 steps, towards 0.12 eV/Å. Atoms tagged 0 stayed where the potentials put them, and those tagged 2 moved as one body. The undoped stacks' and crystalline oxides' values were calculated beforehand in the DFT code, with the same PAW files. A threshold shift is the vacuum step of a blank, which is the same stack with a layer of HfO₂, less this stack's.", "check_against_measurements": "This method missed its check: for six elements, differences between mean shifts were 0.32 V off, where 0.25 was allowed and predicting no change gives 0.44. That supports a large change's direction, and not its size. The other quantities are unchecked. Measured with Al alone, in other stacks: +40 mV for each 10¹⁴/cm² (Suarez-Segovia et al., IEEE Electron Device Letters), and +0.12 V for 0.56 nm of its oxide (Zheng et al., IEEE Transactions on Electron Devices, 2022). No measured shift was compared for Nb.", "limits": "There is no silicon channel, gate metal or fixed charge, and the layer was put at the interface by hand. The potentials have no explicit long-range electrostatics. PET-MAD's energies favour large dipoles more than r²SCAN's do, so it probably exaggerates differences between layers. The slab's free faces can set its gap. The melt's height is fixed by an assumed volume for each oxide, which the added thickness mostly repeats.", "note": "This is one small glass. Its step scatters from glass to glass by 0.6 to 1.2 V, depending on the layer, so only the mean of many is a prediction. A state's shares are as the DFT code divides it among the atoms, and another division would give other shares.", "zero_of_the_shifts": "The blank only adds HfO₂ to HfO₂, which should shift nothing, yet its vacuum step lies 0.26 ± 0.05 V from that of the stack with no layer, for an unknown cause. So the zero of these shifts is unsure by about that much, and those from the blank were mostly more negative than the measured ones. This layer's mean shift is negative from the blank and positive from the stack with no layer, so the calculation doesn't show which way it moves a threshold.", "threshold_shift_of_all_cells_V": {"mean": -0.023, "standard_error": 0.067, "cells": 127, "mean_from_the_stack_with_no_layer": 0.238}, "r2SCAN": {"vacuum_step_hafnia_less_silica_eV": -1.301, "slab_gap_eV": 3.289, "highest_filled_state_shares": {"Si": 0.0, "O": 0.96, "Hf": 0.03, "Al": 0.0, "Nb": 0.01}, "lowest_empty_state_shares": {"Si": 0.02, "O": 0.35, "Hf": 0.01, "Al": 0.0, "Nb": 0.63}, "threshold_shift_V": -0.477, "largest_force_left_eV_per_angstrom": 0.112, "dopants": {"Al": {"effective_coordination_number": 3.86, "oxygen_bond_angstrom": 1.755, "share_of_its_oxygens_on_Si": 0.25, "share_of_its_oxygens_on_Hf": 0.75}, "Nb": {"effective_coordination_number": 4.71, "oxygen_bond_angstrom": 1.915, "share_of_its_oxygens_on_Si": 0.38, "share_of_its_oxygens_on_Hf": 0.42}}, "Si_O_Si_bridges": 42, "oxygens_on_one_Si": 12, "O_O_bonds": 0}, "structure_from_the_learned_potentials": {"cell_angstrom": [10.5, 10.5, 29.0], "elements": "Si O O Si O O O O O O O O O O Si O O O O Si O Si O Si O O O Si O O Si O Si Si O O O O O Si O O Si Si Si Si Si O O O O O O Si Si O O O Si Si Si Si O O O O O O Si Si O O O O O Hf O O Hf Hf O O O Hf Hf O Hf O Hf O O Hf O O O O O O O O O O Hf Hf O Hf O Hf Hf Hf O O Hf O O O O O O O O Hf O O O O O O Hf O O Hf O Hf Hf O Hf O Hf Hf Hf O O O O O O Al O O O O O O O Nb O O Nb Nb O Nb O Nb O Nb O Al O O", "tags": "01100000110010110111111101010010011001101110101111100110110000110000011012222112121222122211122222122121112111112111221112112121122211112221212211111111111111111111111111", "positions_angstrom": [[5.218, 5.362, 7.786], [0.086, 6.205, 11.674], [9.346, 3.915, 11.745], [4.324, 3.213, 5.898], [1.137, 1.319, 5.713], [6.629, 0.207, 5.916], [0.399, 10.289, 7.868], [4.559, 6.758, 7.227], [1.36, 4.131, 12.598], [3.155, 2.089, 12.281], [2.836, 3.386, 5.256], [2.194, 7.564, 6.443], [0.571, 8.175, 9.89], [7.838, 1.337, 8.033], [1.212, 3.555, 8.972], [8.348, 5.238, 9.636], [4.456, 1.588, 6.026], [9.129, 9.78, 9.389], [7.19, 7.433, 10.357], [8.677, 2.453, 11.993], [5.632, 5.513, 9.331], [4.312, 9.877, 9.256], [3.498, 0.438, 10.166], [5.24, 5.098, 12.638], [0.028, 6.51, 5.295], [8.585, 10.233, 13.743], [10.154, 7.907, 7.448], [0.687, 7.673, 11.429], [5.563, 3.87, 5.021], [4.366, 4.037, 7.32], [2.617, 3.53, 11.765], [4.326, 9.26, 6.075], [7.028, 4.199, 5.723], [9.682, 4.763, 8.858], [6.861, 10.212, 10.089], [3.38, 8.829, 8.439], [7.637, 2.713, 5.932], [4.939, 8.779, 10.389], [6.236, 9.309, 14.997], [1.472, 2.885, 5.992], [6.55, 5.138, 11.662], [2.342, 7.634, 11.58], [6.525, 8.83, 10.841], [0.607, 7.782, 6.125], [10.377, 4.858, 12.575], [0.201, 0.11, 6.246], [7.416, 9.118, 13.906], [5.606, 4.294, 14.039], [9.975, 1.594, 12.464], [3.919, 4.497, 11.912], [6.661, 8.926, 12.445], [1.792, 2.91, 7.584], [9.182, 0.542, 5.935], [6.962, 5.819, 10.241], [8.109, 0.569, 9.468], [9.522, 5.233, 7.344], [8.271, 1.743, 10.577], [2.204, 3.249, 10.203], [10.381, 8.952, 8.68], [7.81, 1.194, 6.431], [5.103, 0.162, 6.468], [3.623, 8.076, 7.014], [0.791, 5.165, 9.121], [10.093, 3.154, 8.994], [5.194, 0.178, 8.075], [0.514, 9.245, 5.411], [6.644, 5.122, 7.018], [0.252, 3.848, 5.519], [9.777, 5.136, 5.757], [3.027, 0.575, 11.74], [9.658, 5.192, 13.981], [8.309, 4.967, 5.036], [0.318, 1.827, 19.99], [5.568, 8.438, 22.154], [5.569, 5.719, 21.97], [2.071, 6.974, 23.551], [2.07, 5.72, 21.97], [7.422, 5.874, 15.86], [9.132, 5.747, 19.888], [5.566, 1.718, 23.543], [8.545, 2.002, 18.736], [3.816, 0.425, 23.908], [3.668, 1.818, 20.166], [7.317, 9.556, 22.44], [0.318, 4.311, 22.457], [2.065, 3.194, 22.161], [3.836, 8.582, 18.532], [7.314, 2.866, 23.977], [9.064, 1.718, 23.545], [9.067, 3.197, 22.164], [5.739, 2.499, 18.929], [3.7, 3.267, 18.602], [3.902, 4.592, 20.199], [7.316, 8.12, 23.973], [2.061, 0.47, 21.956], [9.071, 5.725, 21.976], [9.064, 0.472, 21.956], [2.069, 8.44, 22.153], [5.207, 10.488, 17.955], [0.315, 2.865, 23.979], [5.566, 0.468, 21.955], [4.893, 6.686, 12.915], [3.817, 4.308, 22.45], [1.994, 0.638, 19.869], [5.904, 5.171, 18.116], [5.64, 6.103, 19.865], [3.819, 8.122, 23.972], [2.0, 5.923, 19.76], [5.406, 5.026, 16.106], [0.273, 3.148, 18.439], [7.164, 10.069, 20.243], [3.751, 7.043, 19.914], [5.568, 6.972, 23.552], [2.175, 7.249, 17.957], [9.197, 4.544, 18.223], [10.447, 0.144, 17.906], [7.314, 0.424, 23.912], [3.821, 5.677, 23.924], [9.559, 7.309, 16.971], [1.542, 0.037, 11.977], [4.259, 3.591, 16.765], [3.818, 9.557, 22.436], [7.334, 4.529, 20.238], [6.972, 3.372, 16.205], [7.318, 5.677, 23.93], [0.221, 7.026, 19.602], [9.068, 8.443, 22.162], [0.396, 9.728, 20.323], [9.25, 0.39, 19.699], [5.568, 3.193, 22.158], [0.326, 5.678, 23.933], [2.064, 1.718, 23.544], [0.292, 4.563, 20.363], [7.346, 3.506, 18.194], [5.37, 0.777, 19.876], [5.779, 7.934, 18.699], [0.319, 9.559, 22.438], [0.313, 0.424, 23.913], [9.07, 6.975, 23.558], [0.262, 8.556, 18.107], [7.317, 4.311, 22.455], [1.92, 4.437, 18.411], [3.815, 2.866, 23.973], [0.322, 8.121, 23.972], [5.655, 1.36, 15.101], [3.906, 9.791, 20.278], [2.171, 1.897, 18.181], [7.305, 8.551, 19.258], [10.469, 8.622, 12.508], [8.816, 9.109, 18.676], [7.544, 2.489, 13.126], [2.812, 8.209, 14.156], [3.999, 8.699, 16.509], [1.144, 9.003, 16.273], [0.891, 6.407, 15.415], [1.324, 0.654, 16.612], [2.216, 9.846, 18.341], [8.331, 7.801, 14.25], [9.053, 6.484, 15.362], [10.459, 10.463, 13.181], [3.821, 6.169, 15.794], [3.746, 8.191, 12.646], [3.172, 0.64, 15.944], [4.914, 10.426, 16.046], [4.031, 10.08, 12.582], [2.318, 7.349, 15.914], [7.554, 7.062, 20.14], [6.589, 2.744, 14.552], [0.347, 2.306, 16.612], [0.734, 0.48, 14.732]]}, "structure_after_r2SCAN": {"cell_angstrom": [10.5, 10.5, 29.0], "elements": "Si O O Si O O O O O O O O O O Si O O O O Si O Si O Si O O O Si O O Si O Si Si O O O O O Si O O Si Si Si Si Si O O O O O O Si Si O O O Si Si Si Si O O O O O O Si Si O O O O O Hf O O Hf Hf O O O Hf Hf O Hf O Hf O O Hf O O O O O O O O O O Hf Hf O Hf O Hf Hf Hf O O Hf O O O O O O O O Hf O O O O O O Hf O O Hf O Hf Hf O Hf O Hf Hf Hf O O O O O O Al O O O O O O O Nb O O Nb Nb O Nb O Nb O Nb O Al O O", "tags": "01100000110010110111111101010010011001101110101111100110110000110000011012222112121222122211122222122121112111112111221112112121122211112221212211111111111111111111111111", "positions_angstrom": [[5.218, 5.362, 7.786], [0.251, 6.121, 11.596], [9.575, 3.848, 11.632], [4.324, 3.213, 5.898], [1.137, 1.319, 5.713], [6.629, 0.207, 5.916], [0.399, 10.289, 7.868], [4.559, 6.758, 7.227], [1.535, 4.09, 12.616], [3.255, 2.014, 12.304], [2.836, 3.386, 5.256], [2.194, 7.564, 6.443], [0.61, 8.145, 9.832], [7.838, 1.337, 8.033], [1.24, 3.498, 8.99], [8.396, 5.154, 9.6], [4.456, 1.588, 6.026], [9.151, 9.769, 9.415], [7.274, 7.396, 10.157], [8.893, 2.395, 11.87], [5.644, 5.489, 9.323], [4.371, 9.84, 9.244], [3.678, 0.434, 10.187], [5.358, 5.025, 12.511], [0.028, 6.51, 5.295], [8.749, 10.173, 13.512], [10.154, 7.907, 7.448], [0.846, 7.579, 11.326], [5.563, 3.87, 5.021], [4.366, 4.037, 7.32], [2.732, 3.443, 11.743], [4.326, 9.26, 6.075], [7.028, 4.199, 5.723], [9.725, 4.698, 8.828], [6.869, 10.182, 10.031], [3.38, 8.829, 8.439], [7.637, 2.713, 5.932], [5.011, 8.693, 10.348], [6.499, 9.21, 14.848], [1.472, 2.885, 5.992], [6.684, 5.107, 11.579], [2.502, 7.513, 11.342], [6.626, 8.758, 10.739], [0.607, 7.782, 6.125], [10.551, 4.795, 12.513], [0.201, 0.11, 6.246], [7.661, 9.002, 13.754], [5.779, 4.203, 13.87], [10.2, 1.469, 12.152], [4.056, 4.392, 11.789], [6.875, 8.743, 12.324], [1.792, 2.91, 7.584], [9.182, 0.542, 5.935], [7.026, 5.783, 10.15], [8.121, 0.558, 9.444], [9.522, 5.233, 7.344], [8.285, 1.743, 10.514], [2.231, 3.156, 10.208], [10.381, 8.952, 8.68], [7.81, 1.194, 6.431], [5.103, 0.162, 6.468], [3.623, 8.076, 7.014], [0.823, 5.103, 9.111], [10.124, 3.092, 8.955], [5.194, 0.178, 8.075], [0.514, 9.245, 5.411], [6.644, 5.122, 7.018], [0.252, 3.848, 5.519], [9.777, 5.136, 5.757], [3.216, 0.502, 11.757], [9.807, 5.118, 13.9], [8.309, 4.967, 5.036], [0.649, 1.796, 19.716], [5.91, 8.393, 21.847], [5.911, 5.674, 21.663], [2.413, 6.928, 23.245], [2.412, 5.675, 21.663], [7.614, 5.822, 15.758], [9.485, 5.74, 19.562], [5.908, 1.673, 23.236], [8.862, 1.974, 18.462], [4.158, 0.38, 23.601], [4.007, 1.769, 19.884], [7.659, 9.51, 22.133], [0.66, 4.266, 22.151], [2.407, 3.148, 21.854], [4.145, 8.536, 18.24], [7.656, 2.82, 23.67], [9.407, 1.673, 23.239], [9.409, 3.151, 21.858], [6.085, 2.43, 18.671], [4.051, 3.221, 18.348], [4.22, 4.556, 19.946], [7.659, 8.074, 23.667], [2.403, 0.424, 21.65], [9.414, 5.679, 21.669], [9.406, 0.426, 21.65], [2.412, 8.395, 21.847], [5.46, 10.426, 17.66], [0.657, 2.819, 23.672], [5.908, 0.422, 21.649], [4.996, 6.608, 12.791], [4.159, 4.263, 22.143], [2.323, 0.607, 19.572], [6.085, 5.06, 17.895], [5.968, 6.084, 19.589], [4.161, 8.076, 23.666], [2.352, 5.88, 19.493], [5.613, 4.965, 15.887], [0.629, 3.134, 18.175], [7.486, 10.02, 19.94], [4.096, 7.01, 19.646], [5.91, 6.926, 23.246], [2.469, 7.212, 17.752], [9.53, 4.502, 17.919], [10.77, 0.146, 17.666], [7.656, 0.378, 23.606], [4.163, 5.631, 23.618], [9.791, 7.154, 16.957], [1.764, -0.136, 11.875], [4.53, 3.465, 16.476], [4.16, 9.511, 22.129], [7.684, 4.503, 19.93], [7.232, 3.317, 15.994], [7.661, 5.632, 23.623], [0.579, 7.004, 19.429], [9.411, 8.397, 21.855], [0.722, 9.685, 20.012], [9.561, 0.389, 19.423], [5.91, 3.147, 21.852], [0.668, 5.632, 23.626], [2.406, 1.673, 23.238], [0.62, 4.515, 20.048], [7.668, 3.478, 17.951], [5.696, 0.708, 19.579], [6.102, 7.89, 18.389], [0.661, 9.513, 22.131], [0.655, 0.378, 23.606], [9.413, 6.93, 23.251], [0.57, 8.534, 17.93], [7.659, 4.265, 22.148], [2.283, 4.408, 18.138], [4.157, 2.82, 23.667], [0.664, 8.076, 23.665], [5.894, 1.281, 14.86], [4.228, 9.744, 19.982], [2.5, 1.871, 17.91], [7.632, 8.518, 18.928], [10.667, 8.508, 12.444], [9.127, 9.133, 18.371], [7.831, 2.452, 13.047], [2.875, 8.046, 13.915], [4.218, 8.627, 16.212], [1.355, 8.904, 16.061], [1.066, 6.267, 15.339], [1.6, 0.64, 16.355], [2.533, 9.812, 18.05], [8.615, 7.754, 14.21], [9.276, 6.391, 15.314], [10.627, 10.369, 13.0], [4.02, 6.083, 15.588], [3.866, 8.1, 12.446], [3.398, 0.573, 15.626], [5.142, 10.347, 15.76], [4.23, 9.999, 12.582], [2.506, 7.254, 15.705], [7.898, 7.038, 19.814], [6.807, 2.689, 14.393], [0.674, 2.311, 16.339], [0.891, 0.41, 14.54]]}, "run_times": ["melt and quench of 2 cells with the learned potential PET-MAD, 64 runs (170 atoms): 2,141 to 6,332 s each on 4 vCPUs (AMD EPYC, Intel Xeon).", "r²SCAN relaxation, 128 runs (170 atoms): 119 to 1,205 s each on 16 vCPUs (AMD EPYC, Intel Xeon).", "HSE06 single point, 4 runs (170 atoms): 407 to 812 s each on 16 vCPUs (AMD EPYC)."]}